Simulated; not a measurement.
{"formula": "C10H10Cl2N2OS", "space_group": "P-1", "property": "effective masses", "method": {"name": "r²SCAN+rVV10 without spin–orbit coupling or phonons, as the bare bands' conductivity masses, averaged over each edge's carriers at 300 K", "program": "The DFT code and BoltzTraP2 26.3.1"}, "notes": ["A carrier's mass is the harmonic mean over directions.", "The distance to the next band is the least at one k-point, among the states within 0.1 eV of the edge.", "A density-of-states mass gives the effective density of states at 300 K, and can lie under the conductivity mass where a band isn't parabolic.", "Values are capped at 50 mₑ. A heavier mass is only rough, and the interpolation's noise can make it far too light.", "Coordinates of k are in the reciprocal axes of the conventional cell.", "The remaining notes are on the crystal's structure and ground state.", "In a crystal of molecules, the gap in r²SCAN+rVV10 was typically 35 to 45% narrower than by G₀W₀ in our tests."], "values": {"electron_mass_mₑ": 7.9, "electron_masses_by_direction_mₑ": {"along [1−10]": 4.8, "at 29° from [110]": 8.2, "at 9° from the normal to the ab plane": 19}, "electron_density_of_states_mass_mₑ": 7.2, "effective_density_of_conduction_states_at_300_K_per_cm3": 4.9e+20, "conduction_bottom_at": "zone-boundary point k = (0.5, −0.5, 0.5)", "distance_to_the_next_conduction_band_eV": 0.08, "hole_mass_mₑ": 25, "hole_masses_by_direction_mₑ": {"at 28° from [10−1]": 15, "at 24° from [1−11]": 24, "at 18° from the normal to the ac plane": "over 50"}, "hole_density_of_states_mass_mₑ": 15, "effective_density_of_valence_states_at_300_K_per_cm3": 1.5e+21, "valence_top_at": "zone-boundary point k = (0.5, 0, −0.5)", "distance_to_the_next_valence_band_eV": 0.0}, "structure": {"cell": {"a": 5.335, "b": 8.783, "c": 12.311, "alpha": 100.58, "beta": 94.16, "gamma": 92.9}, "sites": [["C", "2i", 0.0421, 0.3306, 0.2488], ["C", "2i", 0.0284, 0.766, 0.8526], ["C", "2i", 0.1073, 0.6733, 0.6644], ["C", "2i", 0.2363, 0.3143, 0.7346], ["C", "2i", 0.2441, 0.8646, 0.8673], ["C", "2i", 0.3248, 0.7733, 0.6771], ["C", "2i", 0.351, 0.1435, 0.4406], ["C", "2i", 0.3642, 0.308, 0.6287], ["C", "2i", 0.3697, 0.4254, 0.832], ["C", "2i", 0.3927, 0.8692, 0.7798], ["H", "2i", 0.054, 0.5983, 0.5847], ["H", "2i", 0.0443, 0.35, 0.7201], ["H", "2i", 0.1184, 0.1217, 0.5617], ["H", "2i", 0.2098, 0.4084, 0.2605], ["H", "2i", 0.2143, 0.1973, 0.753], ["H", "2i", 0.2513, 0.4473, 0.9007], ["H", "2i", 0.2973, 0.9374, 0.9473], ["H", "2i", 0.4312, 0.5352, 0.8105], ["H", "2i", 0.4068, 0.6738, 0.5195], ["H", "2i", 0.4388, 0.0543, 0.2081], ["O", "2i", 0.4612, 0.5999, 0.3814], ["N", "2i", 0.2629, 0.1926, 0.5439], ["N", "2i", 0.4627, 0.7637, 0.5839], ["S", "2i", 0.2202, 0.9791, 0.362], ["Cl", "2i", 0.1559, 0.2374, 0.0374], ["Cl", "2i", 0.3513, 0.6552, 0.1162]], "relaxed_in": "r²SCAN+rVV10", "starting_structure": "a measured one from the Crystallography Open Database"}, "ground_state": {"method": "r²SCAN+rVV10", "program": "dft", "energy_above_hull_meV_per_atom": 269, "magnetic_order": "none"}, "notes_on_the_results": {"notes": ["The valence band comes within 0.02 eV of its top at the zone-boundary point k = (0.5, −0.5, 0.5) too.", "Holes, whose edge lies at the zone-boundary point k = (0.5, 0, −0.5): 14.9 mₑ at 28° from [10−1], 24.5 at 24° from [1−11] and 81 at 18° from the normal to the ac plane, with a harmonic mean of 24.9. Their band comes within 0.02 eV of that edge at the zone-boundary point k = (0.5, −0.5, 0.5), where the gap counts as direct. Their density-of-states mass, with all bands and valleys, is 15.4 mₑ. At the edge's own wavevector, the next band lies 0.21 eV lower. Among the states within 0.1 eV of the edge, that vertical distance falls to zero.", "The remaining notes are on the crystal's structure and ground state.", "Its volume ends 6% smaller than in the measured structure from which it began. The calculation leaves out thermal and zero-point expansion."], "on_the_method": {"known_error": "We have no test on crystals of molecules or on bands as narrow as its electrons' and holes', whose masses depend strongly on the functional, and whose real carriers often hop as small polarons."}}, "run_times": {"this_property": ["r²SCAN+rVV10 single point with band energies, 6 runs (52 atoms, 20 k-points): from 7 s (bands at 2 k-points) to 93 s (bands at 320 k-points) on 16 vCPUs, summing to 4.4 min.", "BoltzTraP2, band interpolation and Boltzmann transport (52 atoms, 6 bands, 440 irreducible k-points): 6 s on 4 vCPUs (AMD EPYC).", "Together these used 71 vCPU-minutes."]}}